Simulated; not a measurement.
{"formula": "C20H30Cl2O2P2Pt", "space_group": "P-1", "property": "spin–orbit splittings at the band edges", "method": {"name": "r²SCAN with spin–orbit coupling", "program": "dft", "known_error": "In our tests on 11 semiconductors with no atom heavier than tellurium, r²SCAN's split-off energies were typically 5% under the measured ones (in Carrier and Wei, arXiv:cond-mat/0403409), while its gaps are usually too narrow, and its spin splittings have had only one test against measurement (Sakano et al., arXiv:1205.3005)."}, "notes": ["The bands, and so the gap, were made self-consistent with spin–orbit coupling, with no atom moved.", "The crystal has an inversion, which with time reversal keeps every level twofold, so no band's spins are split.", "Coordinates of k are in the reciprocal axes of the conventional cell.", "The remaining notes are on the crystal's structure and ground state.", "In a crystal of molecules, the gap in r²SCAN+rVV10 was typically 35 to 45% narrower than by G₀W₀ in our tests.", "With spin–orbit coupling a gap in r²SCAN+rVV10 is usually too narrow, so it needn't be nearer the real one than the gap without."], "values": {"r²SCAN_gap_without_the_coupling_eV": 3.19, "r²SCAN_gap_with_the_coupling_eV": 3.04, "valence_top_at": "zone-boundary point k = (0.5, 0, −0.5)", "conduction_bottom_at": "near k = (0.13, −0.08, 0.21)", "valence_spin_splitting_meV": 0, "valence_spin_splitting_coefficient_α_eV_Å": 0, "conduction_spin_splitting_meV": 0, "conduction_spin_splitting_coefficient_α_eV_Å": 0}, "structure": {"cell": {"a": 7.869, "b": 7.752, "c": 9.385, "alpha": 100.65, "beta": 102.79, "gamma": 97.73}, "sites": [["Pt", "1a", 0, 0, 0], ["H", "2i", 0.0228, 0.3709, 0.4888], ["H", "2i", 0.1026, 0.2978, 0.736], ["H", "2i", 0.1565, 0.7054, 0.8516], ["H", "2i", 0.1417, 0.4585, -0.0045], ["H", "2i", 0.1776, 0.6447, 0.2604], ["H", "2i", 0.2814, 0.0612, 0.7743], ["H", "2i", 0.3028, 0.9767, 0.3148], ["H", "2i", 0.2956, 0.3149, 0.9708], ["H", "2i", 0.282, 0.568, 0.4181], ["H", "2i", 0.3789, 0.9009, 0.5621], ["H", "2i", 0.3702, 0.5483, 0.0415], ["H", "2i", 0.4117, 0.6801, 0.3193], ["H", "2i", 0.4207, 0.5459, 0.7489], ["H", "2i", 0.4819, 0.2244, 0.1921], ["H", "2i", 0.4944, 0.3438, 0.376], ["C", "2i", 0.1049, 0.2714, 0.5056], ["C", "2i", 0.1488, 0.2285, 0.6448], ["C", "2i", 0.1621, 0.1828, 0.3862], ["C", "2i", 0.2488, 0.0964, 0.6661], ["C", "2i", 0.2613, 0.049, 0.4076], ["C", "2i", 0.2737, 0.4333, 0.0426], ["C", "2i", 0.3038, 0.0063, 0.5469], ["C", "2i", 0.2958, 0.41, 0.2035], ["C", "2i", 0.2897, 0.5858, 0.3067], ["C", "2i", 0.4729, 0.3524, 0.2588], ["P", "2i", 0.1061, 0.2398, 0.2054], ["O", "2i", 0.0446, 0.6406, 0.7806], ["Cl", "2i", 0.2791, 0.9235, 0.0265]], "relaxed_in": "r²SCAN+rVV10", "starting_structure": "a measured one from the Crystallography Open Database"}, "ground_state": {"method": "r²SCAN+rVV10", "program": "dft", "energy_above_hull_meV_per_atom": 99, "magnetic_order": "none"}, "notes_on_the_results": {"notes": ["Without the coupling, neither edge is a threefold level that lies clear of the other bands, so no split-off energy is given.", "The remaining notes are on the crystal's structure and ground state.", "Its volume ends 7% smaller than in the measured structure from which it began. The calculation leaves out thermal and zero-point expansion."]}, "run_times": {"this_property": ["r²SCAN single point, 2 runs (57 atoms): 5 s (18 k-points) and 40 s (96 k-points) on 16 vCPUs.", "r²SCAN single point with band energies, 3 runs (57 atoms, 18 k-points): from 7 s (bands at 15 k-points) to 46 s (bands at 90 k-points) on 16 vCPUs, summing to 68 s.", "r²SCAN+SOC single point with band energies (57 atoms, 18 k-points, with a search for the band edges over many further k-points): 34 s on 16 vCPUs (Intel Xeon).", "Together these used 39 vCPU-minutes."]}}